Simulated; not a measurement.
{"formula": "Ca3Ni8Cu", "space_group": "R-3m", "property": "orbital make-up of the electronic states", "method": {"name": "r²SCAN, with Löwdin's projections of the states", "program": "our DFT code", "known_error": "In our tests on 61 crystals, our DFT code and VASP agreed within 0.05 eV on a centre and 1 point on a share nine times in ten, but another choice of orbitals often changes a share by 10 to 60% of itself, and typically moves a centre by 0.1 eV, or by 0.3 for an early metal's d and 0.7 for a metal's p."}, "notes": ["Our DFT code projects the states on free atoms' orbitals, made orthogonal by Löwdin's method, and our own script averages over energy, so counts and shares are approximate.", "A shell's centre is the mean energy of the middle 80% of its filled states, over all its element's atoms, and its marks are the means around their 10% and 90% points. Its count includes its share of the bonds, so a formally empty shell has one too.", "Energies are from the Fermi level, and states are counted down to −12 eV. A shell may have gaps between its marks, so its centre is a mean and needn't be a level. Weight in a distant band can pull a mark far out, and the centre too.", "Densities of states are of both spins, and are converged to about 5%, except beside narrow peaks and in dips. Those at the Fermi level are averaged over about 0.1 eV, so beside a steep edge they take in its tail.", "The rest of the states lies in shells that aren't named, such as most elements' outer s, or in no orbital, as between the atoms. Most metals' empty p shells aren't projected on, so their neighbours' counts and shares take in part of that weight.", "The empty d shell of Ca is projected on for the shares, and not for the counts.", "The d shell of Ca is wide enough to take in part of the neighbours' states, so its weight at the Fermi level can be too high.", "The remaining notes are on the crystal's structure and ground state.", "r²SCAN can give a metal moments that are too large, or that the real one lacks, and can choose the wrong order."], "caution": "The crystal's structure or ground state is in some doubt; see the notes after the results.", "structure": {"cell": {"a": 4.971, "c": 24.142}, "sites": [["Ca", "3a", 0, 0, 0], ["Ca", "6c", 0, 0, 0.1386], ["Ni", "6c", 0, 0, 0.3323], ["Ni", "18h", 0.1672, 0.8328, 0.2537], ["Cu", "3b", 0, 0, 0.5]], "relaxed_in": "r²SCAN", "starting_structure": "a calculated one from the Open Quantum Materials Database"}, "values": {"filled_shells": {"Ni 3d": {"electrons_per_atom": 8.9, "centre_eV": -1.81, "lower_mark_eV": -3.3, "upper_mark_eV": -0.6}, "Cu 3d": {"electrons_per_atom": 9.8, "centre_eV": -3.22, "lower_mark_eV": -3.8, "upper_mark_eV": -2.0}}, "states_at_the_fermi_level_per_eV_per_atom": 0.67, "mean_states_per_eV_per_atom_in_ranges_from_the_fermi_level": {"−1.5 to 0 eV": 1.87, "−0.3 to 0 eV": 0.74, "0 to 0.3 eV": 0.59, "0 to 1.5 eV": 0.51}, "shares_at_the_fermi_level_percent": {"Ni 3d": 76, "Ca 3d": 6, "Cu 3d": 1, "the rest": 17}, "states_at_the_fermi_level_per_eV_per_atom_of_its_element": {"Ca 3d": 0.15, "Ni 3d": 0.76, "Cu 3d": 0.11}}, "ground_state": {"method": "r²SCAN", "program": "our DFT code", "energy_above_hull_meV_per_atom": 3, "magnetic_order": "ferromagnetic", "kind_of_order_is_decided_in_this_method": false}, "notes_on_the_results": {"notes": ["Within 1.5 eV of the Fermi level the density of states, per eV and atom and averaged over about 0.1 eV, is highest (2.73) at −1.10 eV. Within 1.5 eV of the Fermi level it is lowest (0.36) at +0.70 eV.", "The remaining notes are on the crystal's structure and ground state.", "The magnetic order is undecided, since the lowest states are too close to rank with confidence."]}, "run_times": {"this_property": ["Our DFT code, r²SCAN single point with density of states, 2 runs (12 atoms, 9×9×9 k-mesh, 16×16×16 k-mesh for the density of states, spin-polarised): 1.8 to 2.4 min each on 16 vCPUs (AMD EPYC).", "Of these, the runs added for the analysis of the shells (methods run: r²SCAN) used 29 vCPU-minutes.", "Of these, the runs added for the analysis of the Fermi level (methods run: r²SCAN) used 38 vCPU-minutes.", "A calculation may also rest on runs that weren't added for it."]}}